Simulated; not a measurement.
{"formula": "Ra2AmF8", "space_group": "C2/m", "property": "band gap", "method": {"name": "HSE06, without phonons or spin–orbit coupling", "program": "our DFT code", "known_error": "We have no test on such magnets, and in our tests on four magnetic dioxides of actinides HSE06 missed the measured gap by 0.3 eV on average."}, "notes": ["The least direct gap is taken within one spin.", "With americium this gap may depend on the code: in our one test, of its diiodide, VASP's was 0.4 eV narrower than our DFT code's.", "Spin–orbit coupling, which is left out, splits a partly filled f shell, and may change this gap markedly.", "Coordinates of k are in the reciprocal axes of the conventional cell.", "The remaining notes are on the crystal's structure and ground state.", "Nearly all the compounds of Am and Ra from which the hull is built are copies of like elements' compounds, so a missing competing phase is likelier than usual.", "A partly filled 5f shell has several states in r²SCAN, and a calculation can end in one that is up to 0.1 eV per atom above the lowest, with another gap and another ranking of the magnetic orders. In our tests against measurement, r²SCAN bound trivalent americium too weakly, by about 0.8 eV for each Am atom, and tetravalent by 0.4. So it can make americium divalent where it really isn't.", "r²SCAN puts the filled 5f levels of americium too high and the empty ones too low, so the real gap may be much wider than r²SCAN's, as it was by 1.5 to 2 eV in our tests of three dioxides.", "r²SCAN can choose the wrong magnetic order, or give one to a crystal that really has none."], "caution": "The crystal's structure or ground state is in some doubt; see the notes after the results.", "values": {"band_gap_eV": 3.46, "gap_type": "indirect, but nearly direct", "valence_top_at": "Γ", "conduction_bottom_at": "zone-boundary point k = (0.5, 0.5, −0.5)", "least_direct_gap_eV": 3.49, "least_direct_gap_at": "Γ", "band_gap_with_spin_orbit_eV": null}, "structure": {"cell": {"a": 15.812, "b": 4.321, "c": 5.686, "beta": 110.17}, "sites": [["Ra", "4i", 0.3293, 0, 0.324], ["Am", "2a", 0, 0, 0], ["F", "4i", 0.0951, 0, 0.3723], ["F", "4i", 0.1208, 0, 0.9114], ["F", "4i", 0.2797, 0, 0.756], ["F", "4i", 0.4928, 0, 0.2068]], "relaxed_in": "r²SCAN", "starting_structure": "a guess, made by putting other elements into another crystal's structure, with its cell estimated from like compounds, by learned potentials and a fit to DFT's volumes"}, "ground_state": {"method": "r²SCAN", "program": "our DFT code", "energy_above_hull_meV_per_atom": 0, "band_gap_eV": 1.27, "band_gap_with_spin_orbit_eV": 1.09, "magnetic_order": "ferromagnetic", "kind_of_order_is_decided_in_this_method": false}, "notes_on_the_results": {"notes": ["Both edges belong to the majority spin.", "HSE06 with spin–orbit coupling isn't set up here for magnets. The change that the coupling makes in r²SCAN would leave a gap of 3.28 eV, but what it does to this partly filled shell there needn't hold in HSE06.", "The remaining notes are on the crystal's structure and ground state.", "The ground state's moments on americium are the spins alone, without the orbital moments that spin–orbit coupling brings. The real moments on americium, and their order, may be quite different, or they may vanish.", "The magnetic order is undecided, since the lowest states are too close to rank with confidence."]}, "run_times": {"this_property": ["Our DFT code, HSE06 single point with band energies, 2 runs (11 atoms, 48 k-points, bands at 3 k-points, spin-polarised): 5.6 to 7.9 min each on 16 vCPUs (Intel Xeon).", "Our DFT code, PBEsol+U single point, 2 runs (11 atoms, 15 k-points, spin-polarised): 10 to 12 s each on 4 vCPUs (Intel Xeon).", "Our DFT code, PBEsol+U search for the lowest filling of the orbitals (11 atoms, 15 k-points, spin-polarised, light settings): 27 s on 4 vCPUs (Intel Xeon).", "Together these used 3.6 vCPU-hours."]}}